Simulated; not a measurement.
{"formula": "Nb2VMo8", "space_group": "P1", "property": "relaxed structure and formation energy", "method": {"name": "r²SCAN", "program": "dft", "known_error": "On alloys and other crystals with few anions or none in our tests, it missed measured formation enthalpies by 0.05 eV per atom and volumes by 1.5% on average. Its competing phases and elements may have used any of our builds. Put on one zero, their energies agreed within 0.13 meV per atom in nine of ten, but about one magnetic run in fifty ended in another state."}, "notes": ["A learned potential took the relaxation's first steps, and DFT finished it. No distortion of lower symmetry was looked for, except any that an order of spins or orbitals brings, so the crystal may be unstable against one.", "The hull is built from a list of measured and predicted phases of these elements, in the same method. Most of those were relaxed by a learned potential and then loosely by DFT, which in a few left the potential's cell as it was.", "In our tests the cohesive energies of 22 transition metals missed by 0.4 eV per atom on average, and a compound carries its elements' errors in proportion.", "The states at the Fermi level are averaged over about 0.1 eV.", "A label such as Nb1 counts that element's sites, in the structure's order.", "The formation energy is relative to bcc Nb, bcc V and bcc Mo.", "Our list of phases has no other structure of this formula, so none was compared."], "values": {"formation_energy_eV_per_atom": -0.071, "energy_above_hull_meV_per_atom": 32, "cohesive_energy_eV_per_atom": 5.76, "band_gap_eV": 0.0, "states_at_fermi_level_per_eV_per_atom": 0.5, "unenhanced_sommerfeld_coefficient_mJ_per_K2_per_mol_of_atoms": 1.18, "density_g_per_cm3": 9.6, "volume_Å3_per_atom": 15.79, "magnetic_order": "none", "dimensions_of_bonding": 3, "is_polar": true, "nearest_neighbours_Å": {"V–Mo": 2.65, "Mo–Mo": 2.68, "Nb–Mo": 2.71}, "neighbours": {"Nb1": "10 Mo (5 at 2.71 to 2.77 and 5 at 3.15 to 3.19 Å), 2 V at 2.74 and 3.16 Å and 2 Nb at 2.75 Å", "Nb2": "12 Mo (6 at 2.74 to 2.79 and 6 at 3.16 to 3.19 Å) and 2 Nb at 2.75 Å", "V": "10 Mo (5 at 2.65 to 2.74 and 5 at 3.10 to 3.17 Å), 2 Nb at 2.74 and 3.16 Å and 2 V at 2.75 Å", "Mo1 and Mo8": "12 Mo (7 at 2.71 to 2.78 and 5 at 3.13 to 3.20 Å) and 2 Nb (1 at 2.74 to 2.76 and 1 at 3.16 to 3.17 Å)", "Mo2, Mo4 and Mo6": "2 V (1 at 2.65 to 2.73 and 1 at 3.10 to 3.15 Å), 10 Mo (6 at 2.68 to 2.77 and 4 at 3.12 to 3.20 Å) and 2 Nb (1 at 2.71 to 2.77 and 1 at 3.15 to 3.19 Å)", "Mo3": "10 Mo (6 at 2.72 to 2.78 and 4 at 3.15 to 3.23 Å) and 4 Nb (2 at 2.75 to 2.77 and 2 at 3.17 to 3.18 Å)", "Mo5 and Mo7": "8 Mo (5 at 2.69 to 2.78 and 3 at 3.14 to 3.23 Å), 4 Nb (2 at 2.71 to 2.79 and 2 at 3.16 to 3.19 Å) and 2 V (1 at 2.70 to 2.74 and 1 at 3.11 to 3.17 Å)"}, "lowest_mixture_of_other_formulas": [{"formula": "NbMo2", "space_group": "I4/mmm", "share_of_atoms": 0.545, "formation_energy_eV_per_atom": -0.114, "structure_is_from": "OQMD"}, {"formula": "V2Mo7", "space_group": "P-3m1", "share_of_atoms": 0.273, "formation_energy_eV_per_atom": -0.098, "structure_is_by_analogy": true}, {"formula": "VMo5", "space_group": "Cmmm", "share_of_atoms": 0.182, "formation_energy_eV_per_atom": -0.078, "structure_is_from": "Alexandria"}], "energy_above_that_mixture_meV_per_atom": 32}, "structure": {"cell": {"a": 2.75, "b": 6.874, "c": 9.332, "alpha": 92.23, "beta": 95.65, "gamma": 97.69}, "sites": [["Nb", "1a", 0, 0, 0], ["Nb", "1a", 0.2834, 0.4595, 0.3673], ["V", "1a", 0.1856, 0.6363, 0.908], ["Mo", "1a", 0.1006, 0.8242, 0.4588], ["Mo", "1a", 0.3743, 0.2815, 0.8202], ["Mo", "1a", 0.4654, 0.0935, 0.2761], ["Mo", "1a", 0.5513, 0.9107, 0.729], ["Mo", "1a", 0.6421, 0.7295, 0.1812], ["Mo", "1a", 0.7374, 0.5502, 0.6438], ["Mo", "1a", 0.8177, 0.371, 0.0888], ["Mo", "1a", 0.9148, 0.1831, 0.5499]], "relaxed_in": "r²SCAN", "before_relaxation": {"source": "a calculated one from the Alexandria database", "space_group": "P1", "cell": {"a": 2.759, "b": 6.928, "c": 9.373, "alpha": 92.08, "beta": 95.72, "gamma": 97.74}, "sites": [["Nb", "1a", 0, 0, 0], ["Nb", "1a", 0.2819, 0.4587, 0.3672], ["V", "1a", 0.1844, 0.6361, 0.9085], ["Mo", "1a", 0.099, 0.8236, 0.4583], ["Mo", "1a", 0.3722, 0.2811, 0.8201], ["Mo", "1a", 0.4634, 0.0928, 0.276], ["Mo", "1a", 0.5496, 0.9102, 0.729], ["Mo", "1a", 0.6406, 0.729, 0.1811], ["Mo", "1a", 0.7361, 0.5501, 0.6437], ["Mo", "1a", 0.8186, 0.3708, 0.0886], ["Mo", "1a", 0.9135, 0.1827, 0.5499]]}}, "notes_on_the_results": {"notes": ["The relaxed crystal is itself among the listed phases, one from Alexandria.", "No lower state came from starting with parallel or opposed spins."]}, "run_times": {"relaxation_and_ground_state": ["The learned potential PET-OMat, first guess at the structure, which DFT may not use (11 atoms): 8 s on 4 vCPUs (Intel Xeon).", "r²SCAN single point (11 atoms, 56 k-points, spin-polarised): 36 s on 4 vCPUs (AMD EPYC).", "r²SCAN single point, 15 runs: from 11 s (11 atoms, 198 k-points, light settings) to 63 s (22 atoms, 112 k-points, spin-polarised, light settings) on 16 vCPUs (AMD EPYC), summing to 6.9 min.", "r²SCAN relaxation, 2 runs (11 atoms): 34 s (224 k-points, 6 steps) and 53 s (560 k-points, 5 steps) on 16 vCPUs (AMD EPYC).", "r²SCAN single point with band energies (11 atoms, 264 k-points, bands at 679 k-points): 41 s on 16 vCPUs (AMD EPYC).", "Together these used 2.4 vCPU-hours."]}}